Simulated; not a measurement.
{"formula": "LiAsF6", "space_group": "R-3", "property": "point defect", "of": {"defect": "interstitial H"}, "method": {"name": "DD-RSH-CAM supercell at one k-point, with the atoms held where r²SCAN left them after a search in PBEsol, and corrected for its size", "program": "VASP 6.6.1, with our DFT code for the band gap and the permittivities, and pydefect 0.10.1 for the correction"}, "notes": ["Charges from +1 to −1 were calculated, in a supercell of 64 atoms whose images lie 9.9 Å apart. There, at one mean-value k-point, away from Γ, VASP relaxed ten defect structures with PBEsol, and then, with r²SCAN, the best at each charge that the defect held. A relaxation stops, often at its first step in the second functional, once it is predicted to gain under 4 meV more in the first or 8 meV in the second, and that gain is counted. One that runs out of steps may have up to 50 meV left. The size correction (after Kumagai and Oba) uses a static permittivity of 4.9 to 5.4 by axis.", "Only its likeliest places were calculated, so a lower one may have been missed. Only the nearest neighbours are listed, so longer bonds may be left out.", "The remaining notes are on the crystal's structure and ground state.", "The gap of a halide in r²SCAN is typically 25 to 35% too narrow, by our tests."], "caution": "Some of these results are doubtful; see the notes after them.", "values": {"host_band_gap_eV": 13.55, "stable_charges": [1, 0, -1], "transition_levels": [{"charges": "+1/0", "above_valence_band_eV": 9.52, "below_conduction_band_eV": 4.03}, {"charges": "0/-1", "above_valence_band_eV": 9.62, "below_conduction_band_eV": 3.93}]}, "structure": {"cell": {"a": 4.943, "c": 13.069}, "sites": [["Li", "3a", 0, 0, 0], ["As", "3b", 0, 0, 0.5], ["F", "18f", 0.0289, 0.4009, 0.2435]], "relaxed_in": "r²SCAN", "starting_structure": "a calculated one from the Materials Project"}, "ground_state": {"method": "r²SCAN", "program": "our DFT code", "energy_above_hull_meV_per_atom": 0, "magnetic_order": "none"}, "repeats": [{"of": "the study of a defect in DD-RSH-CAM", "report": ["Our DFT code repeated one DD-RSH-CAM run for each charge that counts, on the structure that was picked from VASP's runs, with its own PAW files. Counting from the valence-band top, it has (+1/0) at 9.61 eV (9.52 eV); (0/−1) at 9.67 eV (9.62 eV). VASP's values are in brackets. The gap, the step from the supercell's k-point to the true valence-band top and the permittivity weren't repeated. Our DFT code's orbitals weren't examined, so VASP's runs decide which states count."], "run_times": {"this_calculation": ["Our DFT code, DD-RSH-CAM single point, 4 runs (1 k-point): from 2.3 min (65 atoms, charged cell) to 3.8 min (65 atoms, spin-polarised) on 16 vCPUs, summing to 11 min.", "pydefect, finite-size charge corrections, 2 runs: 2 s each on 4 vCPUs (AMD EPYC).", "Our DFT code, r²SCAN single point with band energies (8 atoms, 6×6×6 k-mesh, bands at 26 k-points): 11 s on 4 vCPUs (Intel Xeon).", "Together these used 3.0 vCPU-hours."]}}], "notes_on_the_results": {"notes": ["VASP then ran DD-RSH-CAM on three of the defect's structures and on the perfect cell, with the atoms held. Those are the states that were stable in r²SCAN or might become so, and the hybrid hasn't tested any other charge. The valence-band top is the perfect cell's highest level, moved by r²SCAN's step from its k-point to the true top, and the gap of 13.6 eV is DD-RSH-CAM's by our DFT code. DD-RSH-CAM's share of exact exchange falls from 100% at short range to 50% at long range, which is the inverse of the crystal's electronic permittivity, and is half way between at 0.3 Å.", "As the Fermi level rises through the gap, the defect's charge goes from +1 to 0, then −1. (+1/0) lies 9.52 eV above the valence-band top and 4.03 eV below the conduction-band bottom. (0/−1) lies 9.62 eV above the valence-band top and 3.93 eV below the conduction-band bottom.", "Counting from the valence-band top, the study from r²SCAN's energies, in HSE06's gap of 8.4 eV, has (+1/0) at 5.59 eV; (0/−1) at 6.03 eV. That puts (+1/0) 2.79 eV and (0/−1) 2.35 eV below HSE06's conduction-band bottom.", "At a charge of +1, it has 2 F at 1.10 to 1.24 Å. At a charge of 0, with one unpaired electron and 37% of the atoms' spin on one As, it has 1 F at 0.99 Å. At a charge of −1, it has 2 F at 1.12 to 1.18 Å, and 3 F atoms have moved 0.5 to 0.7 Å off their sites.", "At a charge of 0, DD-RSH-CAM leaves a force of 2.0 eV/Å, net of any in the perfect cell, on an atom, so that state might gain up to some tenths of an eV by relaxing.", "The charge 0 is stable by only 0.05 eV, which is within this method's error, so it may not be stable at all. In our tests on seven alkali halides, DD-RSH-CAM's gap was within 0.45 eV of the measured one in five, and 0.8 and 1.3 eV too wide in the two fluorides. So this gap may be too wide, and levels may lie nearer one edge or both than is given."], "on_the_method": {"known_error": "This sort of defect wasn't checked systematically, but donors' levels deeper than 0.1 eV were 0.4 eV from measured ones on average, and anion vacancies' 0.2 eV."}}, "run_times": {"this_property": ["Our DFT code, r²SCAN DFPT permittivity and Born charges with their ground state (8 atoms, 100 k-points, further k-points of its own for the field's response): 10 s on 4 vCPUs (AMD EPYC).", "Our DFT code, RPA@r²SCAN dielectric matrix at one q-point with its ground state (8 atoms, 9 k-points, 827 empty bands, 150 eV screening cutoff): 22 s on 4 vCPUs (Intel Xeon).", "Our DFT code, DD-RSH-CAM single point (8 atoms, 4×4×4 k-mesh): 17 s on 16 vCPUs (Intel Xeon).", "Our DFT code, DD-RSH-CAM's screened stand-in single point with band energies (8 atoms, 4×4×4 k-mesh, bands at 2 k-points): 18 s on 16 vCPUs (Intel Xeon).", "Our DFT code, r²SCAN single point (8 atoms, 100 k-points): 5 s on 4 vCPUs (Intel Xeon).", "Our DFT code, HSE06 single point with band energies (8 atoms, 4×4×4 k-mesh, bands at 2 k-points): 12 s on 16 vCPUs (Intel Xeon).", "Our DFT code, r²SCAN single point with band energies (8 atoms, 6×6×6 k-mesh, bands at 4 k-points): 7 s on 4 vCPUs (Intel Xeon).", "Our DFT code, r²SCAN DFPT Γ-point phonons, permittivity and Born charges with their ground state (8 atoms, 100 k-points, further k-points of its own for the field's response): 9 s on 16 vCPUs (AMD EPYC).", "pydefect, finite-size charge corrections, 12 runs: 2 to 3 s each on 4 vCPUs (AMD EPYC), summing to 33 s.", "Its runs, timed or not, include those on the perfect crystal, and the semilocal search for the defect's structures."]}}